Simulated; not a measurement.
{"formula": "LaY2Ni", "space_group": "Pnma", "property": "a calculation that gave no result", "of": {"calculation": "magnetocrystalline anisotropy", "settings": {"functional": "r2SCAN", "self-consistent": false}}, "method": {"name": "magnetocrystalline anisotropy, for the crystal as relaxed in r²SCAN", "program": "dft"}, "caution": "The crystal's structure or ground state is in some doubt; see the notes after the results.", "structure": {"cell": {"a": 6.968, "b": 10.008, "c": 6.451}, "sites": [["La", "4c", 0.0486, 0.25, 0.1401], ["Y", "8d", 0.1636, 0.0691, 0.6789], ["Ni", "4c", 0.3784, 0.25, 0.9403]], "relaxed_in": "r²SCAN", "starting_structure": "a calculated one from the Alexandria database"}, "ground_state": {"method": "r²SCAN", "program": "dft", "energy_above_hull_meV_per_atom": 7, "magnetic_order": "ferromagnetic"}, "notes_on_the_results": {"notes": ["The anisotropy is not settled, since the spins' response to spin–orbit coupling could not be solved.", "The remaining notes are on the crystal's structure and ground state.", "DFT often gives a metal weak moments that the real one lacks, so this one's may not be real."]}, "run_times": {"this_calculation": ["r²SCAN single point with force-theorem magnetic anisotropy, stopped by an error, 2 runs (16 atoms, 96 k-points, spin-polarised): 7.5 to 7.8 min each on 16 vCPUs (Intel Xeon)."]}}